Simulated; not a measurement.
{"formula": "YScAgAu", "space_group": "P4mm", "property": "orbital make-up of the electronic states", "method": {"name": "r²SCAN, with Löwdin's projections of the states", "program": "our DFT code", "known_error": "In our tests on 61 crystals, our DFT code and VASP agreed within 0.05 eV on a centre and 1 point on a share nine times in ten, but another choice of orbitals often changes a share by 10 to 60% of itself, and typically moves a centre by 0.1 eV, or by 0.3 for an early metal's d and 0.7 for a metal's p."}, "notes": ["Our DFT code projects the states on free atoms' orbitals, made orthogonal by Löwdin's method, and our own script averages over energy, so counts and shares are approximate.", "A shell's centre is the mean energy of the middle 80% of its filled states, over all its element's atoms, and its marks are the means around their 10% and 90% points. Its count includes its share of the bonds, so a formally empty shell has one too.", "Energies are from the Fermi level, and states are counted down to −12 eV, or −17 for Y 4d and Sc 3d. A shell may have gaps between its marks, so its centre is a mean and needn't be a level. Weight in a distant band can pull a mark far out, and the centre too.", "Densities of states are of both spins, and are converged to about 5%, except beside narrow peaks and in dips. Those at the Fermi level are averaged over about 0.1 eV, so beside a steep edge they take in its tail.", "The rest of the states lies in shells that aren't named, such as most elements' outer s, or in no orbital, as between the atoms. Most metals' empty p shells aren't projected on, so their neighbours' counts and shares take in part of that weight.", "The d shells of Y and Sc are wide enough to take in part of the neighbours' states, so their weight in the filled states and at the Fermi level can be too high.", "These states are calculated without spin–orbit coupling, which would split Au 5d."], "structure": {"cell": {"a": 3.491, "c": 7.047}, "sites": [["Y", "1a", 0, 0, 0], ["Sc", "1a", 0, 0, 0.4896], ["Ag", "1b", 0.5, 0.5, 0.7182], ["Au", "1b", 0.5, 0.5, 0.2713]], "relaxed_in": "r²SCAN", "starting_structure": "a calculated one from the Alexandria database"}, "values": {"filled_shells": {"Y 4d": {"electrons_per_atom": 2.2, "centre_eV": -2.19, "lower_mark_eV": -5.5, "upper_mark_eV": -0.3}, "Sc 3d": {"electrons_per_atom": 1.8, "centre_eV": -2.09, "lower_mark_eV": -5.6, "upper_mark_eV": -0.2}, "Ag 4d": {"electrons_per_atom": 9.7, "centre_eV": -5.23, "lower_mark_eV": -5.7, "upper_mark_eV": -4.6}, "Au 5d": {"electrons_per_atom": 9.6, "centre_eV": -5.15, "lower_mark_eV": -5.8, "upper_mark_eV": -4.2}}, "states_at_the_fermi_level_per_eV_per_atom": 0.62, "mean_states_per_eV_per_atom_in_ranges_from_the_fermi_level": {"−1.5 to 0 eV": 0.58, "−0.3 to 0 eV": 0.64, "0 to 0.3 eV": 0.64, "0 to 1.5 eV": 0.99}, "shares_at_the_fermi_level_percent": {"Sc 3d": 34, "Y 4d": 31, "Au 5d": 3, "Ag 4d": 2, "the rest": 30}, "states_at_the_fermi_level_per_eV_per_atom_of_its_element": {"Y 4d": 0.77, "Sc 3d": 0.85, "Ag 4d": 0.057, "Au 5d": 0.073}}, "ground_state": {"method": "r²SCAN", "program": "our DFT code", "energy_above_hull_meV_per_atom": 35, "magnetic_order": "none"}, "notes_on_the_results": {"notes": ["Within 1.5 eV of the Fermi level the density of states, per eV and atom and averaged over about 0.1 eV, is highest (1.61) at +0.80 eV. It stays above half of that from +0.28 to +0.93 eV. Within 1.5 eV of the Fermi level it is lowest (0.23) at +1.05 eV."]}, "run_times": {"this_property": ["Our DFT code, r²SCAN single point with density of states (4 atoms, 500 k-points, 3,610-point k-mesh for the density of states): 37 s on 4 vCPUs (AMD EPYC)."]}}